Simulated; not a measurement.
{"step": "cyclo[C(CH2CH3)CH2CH2CH2CH2CH2]* → cyclo[C(CH2CH3)CH2CH2CH2CH2CH]* + H*", "face": "Ru(0001)", "about": "Part of a network of reactions for the thermal atomic layer deposition of Ru on itself. The slab was cut from the crystal at rev-vdW-DF2's lattice (a = 2.711, c = 4.276 Å), and is 6.4 Å thick, with its lowest 50% of atoms held. In rev-vdW-DF2's tests of this slab with Cl, CO and an adatom, a finer k-mesh than the energies' moved an energy of adsorption by up to 0.01 eV (0.5%), a wider cell (where the site was the same) by 0.01 eV (0.6%), and more held layers by 0.07 eV (3.3%), where the percentages are of those energies' mean size.", "method": "Plane-wave PAW DFT in our DFT code. rev-vdW-DF2 made the structures and vibrations, from starts that learned potentials proposed, and r²SCAN+rVV10, optB88-vdW and RPBE are single points on those structures. optB88-vdW is close kin to rev-vdW-DF2, so their agreement shows little, and RPBE has no dispersion, so it binds large fragments too weakly. A star marks what is adsorbed. Each fragment is alone in its cell on a clean face, where a film that grows is crowded and rough. Energies are electronic, with no zero-point energy unless they say so. The slab is Ru64, with its lowest 32 atoms held, in a cell of 1.02 nm² by 25 Å, with a dipole correction. Its k-mesh is 2×2 shifted for structures and 3×3 shifted for energies, which are extrapolated from a Gaussian smearing of 0.2 eV. Each energy had a search for lower electronic states. rev-vdW-DF2's also tested for a magnet, and the other methods have spin only where it found one. Wavenumbers are with the slab held still, so by the reduced mass the stretch of a bond to one of its atoms is too low, by up to about half where that atom is much the lighter. Reactants and products are each at their lowest found, and apart, from runs that aren't among those timed here. Atoms count as bonded within 1.22 times the sum of their covalent radii plus 0.1 Å, and hollows of different stacking aren't told apart.", "search": "The learned potential PET-MAD began 18 scans and 40 guesses with the bonds half made, and refined the lowest, which it also tried at 24 other places. Another learned potential climbed from 32 copies of the lowest tops. DFT tried 4 of the lowest paths, and a lower one may exist. Moves between sites and conformers are taken to be faster than the step. One calculator jumped between all these structures, which is the likely cause of any warning on its trajectory's energy.", "known_errors": ["Against 15 barriers of small molecules on Ru, Rh, Ir and NiAl, derived from measurements (three are those of functionals that match molecular beams, one of them RPBE), the mean absolute error was 0.41 eV (46% of the mean size) in rev-vdW-DF2, 0.50 (55%) in r²SCAN+rVV10, 0.35 (39%) in optB88-vdW and 0.16 (18%) in RPBE. On average rev-vdW-DF2 put the 7 from the gas 0.56 eV (77%) too low, the 5 splittings on the surface 0.29 eV (31%) too low and the 3 recombinations 0.28 eV (22%) too high. In rev-vdW-DF2, 29 differences between them of over 0.2 eV (0.87 on average) were 58% off, and 86% had the right sign. So rev-vdW-DF2 missed our pass mark (0.2 eV and 25%, with differences under 50% off and 85% right in sign). RPBE met it. Trends between faces are barely tested. No measured case had a halogen, a precursor or a large ligand, or was on Mo or a silicide.", "A random 162 steps were searched again on PET-MAD alone, about three times as hard and from another seed. In rev-vdW-DF2 its top was over 0.1 eV lower (about 14% of a typical barrier) in 24, and that much higher in 11. Only 10 of the lower ones were converged saddles that lead to the products, and those were at most 0.5 eV lower.", "As a test of the program alone, VASP made r²SCAN+rVV10 single points on the same structures for 1099 steps of smaller fragments without spin. Its barriers differed from our DFT code's by a mean 0.004 eV (0.6% of their mean size), and by at most 0.03."], "outcome": "The top is a saddle that was converged on DFT's forces, with a negative curvature along its mode. DFT relaxations from its two sides gave the structures before and after it. Those could stop at 0.05 eV/Å, so either may be a shelf and no true minimum.", "top_above_the_reactants_eV": {"rev-vdW-DF2": 0.51, "r²SCAN+rVV10": 0.52, "optB88-vdW": 0.54, "RPBE": 0.45, "range": "0.09 eV, 18% of their mean size (0.03 eV without RPBE)"}, "reaction_energy_eV": {"rev-vdW-DF2": -0.62, "r²SCAN+rVV10": -0.72, "optB88-vdW": -0.48, "RPBE": -0.52, "range": "0.24 eV, 41% of their mean size (0.24 eV without RPBE)", "signs": "agree"}, "rates": {"about": "By transition-state theory, at kT/h over the highest in free energy of the top and the two sides, with no tunnelling, diffusion or count of equivalent paths. Where two fragments meet, a constant is per site, and is to be multiplied by both coverages. The adsorbate's atoms vibrate harmonically on a rigid slab, with imaginary modes and those under 50 cm⁻¹ raised to that, which understates the entropy of what is loosely bound.", "°C": [200, 300, 400], "forward": {"rev-vdW-DF2_zero_point_change_to_the_top_eV": -0.03, "rev-vdW-DF2_prefactor_over_the_top_at_300_°C_per_s": "9.3e+12", "log10_rate_constant_per_s": {"rev-vdW-DF2": [7.9, 8.8, 9.4], "r²SCAN+rVV10": [7.8, 8.7, 9.3], "optB88-vdW": [7.5, 8.5, 9.2], "RPBE": [8.5, 9.3, 9.8], "range": [1.0, 0.8, 0.6], "range_without_RPBE": [0.4, 0.3, 0.2]}}, "backward": {"rev-vdW-DF2_zero_point_change_to_the_top_eV": 0.09, "rev-vdW-DF2_prefactor_over_the_top_at_300_°C_per_s": "7.2e+12", "log10_rate_constant_per_s": {"rev-vdW-DF2": [-0.1, 2.2, 3.8], "r²SCAN+rVV10": [-1.2, 1.3, 3.0], "optB88-vdW": [1.1, 3.2, 4.6], "RPBE": [1.6, 3.6, 4.9], "range": [2.8, 2.3, 1.9], "range_without_RPBE": [2.3, 1.9, 1.6]}}}, "in_rev-vdW-DF2": {"apart": {"cyclo[C(CH2CH3)CH2CH2CH2CH2CH2]*": "C to 1 Ru", "cyclo[C(CH2CH3)CH2CH2CH2CH2CH]*": "H to 1 Ru (×2); C to 1 Ru; C to 2 Ru", "H*": "H to 3 Ru"}, "along_the_path": {"before": {"eV_against_the_top_on_the_structures_mesh": -0.5, "parting_C9–H10_Å": 1.11, "bonded": "H to 1 Ru (×2); C to 1 Ru"}, "top": {"eV_against_the_top_on_the_structures_mesh": 0.0, "parting_C9–H10_Å": 1.18, "bonded": "H to 1 Ru; C to 1 Ru"}, "after": {"eV_against_the_top_on_the_structures_mesh": -0.39, "parting_C9–H10_Å": 2.16, "bonded": "H to 1 Ru; C to 1 Ru (×2); H to 3 Ru"}}, "at_the_top": {"bonds_to_the_slab_Å": {"H6–Ru(s)": [1.98], "C8–Ru(s)": [2.19]}, "own_bonds_Å": {"C1–C5": 1.54, "C5–H6": 1.14, "C5–C8": 1.53, "C8–C9": 1.51, "C9–H10": 1.18, "C9–C12": 1.53, "C12–C15": 1.53, "C15–C18": 1.52, "C8–C21": 1.52, "C18–C21": 1.52}, "bader_charge_e": -0.1, "bader_charges_e": {"C1": 0.03, "C5": 0.01, "C8": -0.12, "C9": -0.04, "C12": 0.04, "C15": 0.05, "C18": 0.04, "C21": 0.02}, "work_function_eV": {"clean": 5.3, "with_it": 3.88}, "d_band_centre_of_the_bonded_atoms_when_clean_eV": -1.46, "largest_move_of_a_slab_atom_Å": 0.22, "wavenumbers_cm-1": "221i 48 59 74 114 138 147 164 199 220 296 338 349 420 448 497 556 682 713 782 806 831 856 895 902 952 984 995 1026 1045 1061 1068 1091 1111 1150 1182 1219 1224 1263 1278 1288 1293 1304 1316 1324 1337 1348 1378 1395 1422 1427 1432 1436 1451 1976 2443 2534 2630 2754 2858 2895 2905 2909 2936 2967 2971 2973 3007 3021", "structure_Å": "C1 0.00 0.00 4.01; H2 -1.04 -0.21 4.29; H3 0.67 -0.52 4.72; H4 0.16 1.08 4.12; C5 0.31 -0.43 2.57; H6 -0.54 0.07 1.97; H7 1.27 0.04 2.27; C8 0.37 -1.93 2.28; C9 1.72 -2.51 2.66; H10 2.43 -2.47 1.72; H11 2.27 -1.79 3.30; C12 1.80 -3.94 3.20; H13 1.95 -4.64 2.35; H14 2.70 -4.04 3.82; C15 0.55 -4.38 3.94; H16 0.43 -3.82 4.88; H17 0.63 -5.45 4.20; C18 -0.68 -4.15 3.06; H19 -0.53 -4.73 2.11; H20 -1.60 -4.57 3.49; C21 -0.86 -2.67 2.77; H22 -1.22 -2.19 3.71; H23 -1.76 -2.51 2.10; Ru(s) -0.30 0.09 0.01; Ru(s) 1.02 -2.26 0.21"}}, "run_times": ["a search for a fragment's poses with the learned potential PET-MAD (87 atoms): 261 s on 16 vCPUs (AMD EPYC).", "a search for a step's saddles with the learned potential PET-MAD (87 atoms): 901 s on 16 vCPUs (AMD EPYC).", "rev-vdW-DF2 search for a saddle and its ends in our DFT code, with the learned potential PET-MAD choosing the steps, 2 runs (87 atoms): 105 to 2,148 s each on 16 vCPUs (AMD EPYC).", "rev-vdW-DF2 relaxation of a slab in our DFT code (64 atoms): 29 s on 16 vCPUs (AMD EPYC).", "rev-vdW-DF2 single point on a slab in our DFT code, with a search for lower electronic states, 3 runs (64 to 87 atoms): 18 to 319 s each on 16 vCPUs (AMD EPYC).", "r²SCAN+rVV10 single point on a slab in our DFT code, with a search for lower electronic states, 2 runs (64 to 87 atoms): 115 to 170 s each on 16 vCPUs (AMD EPYC).", "optB88-vdW single point on a slab in our DFT code, with a search for lower electronic states, 2 runs (64 to 87 atoms): 35 to 70 s each on 16 vCPUs (AMD EPYC).", "RPBE single point on a slab in our DFT code, with a search for lower electronic states, 2 runs (64 to 87 atoms): 31 to 39 s each on 16 vCPUs (AMD EPYC).", "searches for saddles and their ends with a learned potential, and not DFT (87 atoms): 12 s on one shared H100.", "rev-vdW-DF2 force constants of an adsorbate by finite differences in our DFT code, 4 runs (87 atoms): 385 to 829 s each on 16 vCPUs (AMD EPYC)."]}